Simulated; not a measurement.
{"formula": "Sr3MgSi2O8", "space_group": "C2/c", "property": "Bader charges", "method": {"name": "r²SCAN, with Bader's analysis of the density", "program": "our DFT code", "known_error": "In our tests on over 100 crystals, our DFT code's and VASP's mean charges of an element differed by 0.01 e in the median, and by about 0.3 e at most, in perchlorates, where our DFT code's match a calculation with all the electrons."}, "notes": ["A Bader charge is not an oxidation state: in a salt it's usually smaller, and in an alloy it also counts how the atoms share the space.", "Our own script averages the atoms' charges, and gives any maximum of the density on a bond between two like atoms of a non-metal or metalloid to those atoms.", "The remaining notes are on the crystal's structure and ground state.", "The gap in r²SCAN is typically 20 to 30% too narrow, by our tests."], "structure": {"cell": {"a": 9.446, "b": 5.458, "c": 13.887, "beta": 90.84}, "sites": [["Sr", "4e", 0, 0.0552, 0.25], ["Sr", "8f", 0.1728, 0.4836, 0.5875], ["Mg", "4a", 0, 0, 0], ["Si", "8f", 0.1603, 0.4885, 0.8652], ["O", "8f", 0.0766, 0.2919, 0.4231], ["O", "8f", 0.0758, 0.233, 0.8867], ["O", "8f", 0.1712, 0.4278, 0.2549], ["O", "8f", 0.1837, 0.0308, 0.0817]], "relaxed_in": "r²SCAN", "starting_structure": "a calculated one from the Materials Project"}, "values": {"mean_charges_e": {"Sr": 1.64, "Mg": 1.77, "Si": 3.29, "O": -1.66}, "mean_basin_volumes_Å3": {"Sr": 16.2, "Mg": 4.6, "Si": 2.8, "O": 15.0}}, "ground_state": {"method": "r²SCAN", "program": "our DFT code", "energy_above_hull_meV_per_atom": 0, "magnetic_order": "none"}, "run_times": {"this_property": ["Our DFT code, r²SCAN single point with Bader charges (28 atoms, 120 k-points): 20 s on 16 vCPUs (AMD EPYC)."]}}